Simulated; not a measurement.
{"formula": "MoSi2", "space_group": "I4/mmm", "property": "the elastic constants, and the bulk, shear and Young's moduli", "method": {"name": "small strains, starting from the crystal as relaxed in SCAN", "program": "VASP 6.6.1", "run_in": "SCAN", "as_run": ["VASP strained the relaxed crystal, in SCAN."], "in_general": "The cell is strained slightly along each independent direction, its atoms are relaxed, and the elastic constants are read from the stresses, in the ground state's own method and magnetic order. The moduli are Hill's means for a dense polycrystal at 0 K. They say how a perfect crystal gives at first, and nothing of when it yields or breaks. Our DFT code, VASP or ABINIT gives the forces and stresses, and our own scripts fit the constants to them. Outside our DFT code they also relax the atoms, and they correct VASP's stress for its cutoff."}, "notes": ["VASP strained the relaxed crystal, in SCAN."], "structure": {"cell": {"a": 3.191, "c": 7.833}, "sites": [["Mo", "2a", 0, 0, 0], ["Si", "4e", 0, 0, 0.3355]], "relaxed_in": "SCAN", "starting_structure": "a measured one from the Crystallography Open Database"}, "values": {"bulk_modulus_in_GPa": 219, "shear_modulus_in_GPa": 190, "Young's_modulus_in_GPa": 441}, "notes_on_the_results": {"notes": ["Elastic constants in GPa (atoms relaxed under strains of about 2%, x along a and y in the plane of a and b): C₁₁ = 426, C₁₂ = 111, C₁₃ = 92.9, C₃₃ = 531, C₄₄ = 200, C₆₆ = 191.", "A polycrystal, by Hill's mean: bulk modulus 219 GPa, shear modulus 190 GPa, Young's modulus 441 GPa, Poisson's ratio 0.16."]}, "run_times": {"this_calculation": ["The learned potential PET-OMat, finite-difference Hessian to precondition DFT's relaxation, 4 runs (3 atoms): 7 to 9 s each on 4 vCPUs (Intel Xeon), summing to 31 s.", "VASP, SCAN relaxation in a fixed cell for the elastic constants, 2 runs (3 atoms, 23×23×23 k-mesh, 3 steps): 10 to 12 min each on 32 vCPUs.", "VASP, SCAN relaxation in a fixed cell for the elastic constants, 2 runs (3 atoms, 23×23×23 k-mesh): 4.6 min (2 steps) and 6.5 min (3 steps) on 16 vCPUs (AMD EPYC).", "Together these used 15 vCPU-hours."]}}